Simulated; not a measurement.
{"material": "amorphous Zn₆₆In₃₄ oxide", "nominal_atomic_percent": {"In": 15.67, "O": 53.92, "Zn": 30.41}, "how_its_cells_were_made": "The learned potential PET-MAD-S 1.6 cooled 6 melts of about 102 atoms (starting temperature 2900 to 3100 K) at 64 to 69 K/ps, with its pressure corrected to DFT's, to 45% of their starting temperature, and then to 300 K in a few ps. VASP, in r²SCAN+rVV10 without spin, then relaxed each glass's atoms and volume at 0 K. Springs kept the hot anions from pairing. So fast a quench leaves more disorder than a real glass has, and the composition may really crystallise or unmix.", "cell": "Number 5 of 6. One cell's values scatter about the glass's.", "atoms_in_the_cell": {"In": 16, "O": 55, "Zn": 31}, "structure": {"method": "A learned potential's quench, last relaxed in r²SCAN+rVV10 by our DFT code.", "cubic_cell_side_angstrom": 10.926, "positions_angstrom": {"In": [[9.0, 4.89, 7.67], [6.28, 3.31, 6.34], [5.3, 6.34, 3.68], [7.05, 10.88, 6.34], [7.66, 5.21, 1.92], [4.31, 3.37, 2.94], [3.77, 2.04, 8.37], [7.8, 8.65, 3.88], [6.98, 2.62, 9.56], [9.03, 2.48, 1.09], [1.56, 2.6, 5.17], [0.88, 8.78, 4.0], [1.91, 5.82, 2.77], [2.14, 10.27, 7.2], [9.51, 10.74, 9.26], [5.27, 9.23, 1.12]], "O": [[8.06, 4.13, 0.07], [7.62, 6.58, 3.54], [2.89, 5.43, 0.87], [9.87, 9.33, 3.28], [8.97, 0.44, 7.29], [6.06, 6.57, 10.21], [8.25, 3.22, 5.83], [0.93, 7.62, 1.96], [4.29, 6.33, 7.45], [4.44, 7.57, 2.2], [3.56, 5.08, 3.95], [2.95, 2.55, 1.49], [7.03, 9.48, 2.22], [7.23, 1.47, 1.69], [2.0, 10.43, 0.96], [4.28, 3.16, 6.67], [9.59, 8.9, 8.29], [1.84, 4.37, 6.16], [5.3, 10.83, 5.14], [6.28, 9.28, 7.67], [0.82, 4.08, 3.37], [1.59, 8.83, 8.72], [7.0, 4.16, 8.22], [10.54, 2.0, 4.92], [5.68, 8.1, 4.77], [7.54, 6.46, 7.29], [6.15, 1.37, 7.81], [9.55, 9.8, 0.33], [5.75, 2.45, 4.2], [5.92, 5.17, 5.39], [7.97, 0.54, 4.38], [2.46, 1.31, 6.67], [3.02, 1.84, 3.94], [9.72, 5.45, 5.69], [4.95, 2.6, 10.21], [8.25, 9.06, 5.82], [1.08, 6.31, 7.81], [2.68, 9.64, 3.42], [10.89, 3.48, 0.34], [5.63, 4.86, 2.08], [10.57, 1.3, 2.07], [8.75, 3.69, 2.89], [0.65, 9.96, 5.72], [10.44, 3.37, 8.02], [2.27, 3.26, 9.26], [6.23, 10.54, 10.64], [0.47, 0.57, 9.67], [3.37, 8.78, 6.44], [3.59, 0.01, 8.82], [9.58, 6.15, 9.31], [1.51, 6.93, 4.54], [3.74, 8.48, 10.82], [9.06, 6.58, 0.99], [4.74, 0.19, 2.03], [8.58, 1.45, 10.16]], "Zn": [[10.02, 8.24, 1.5], [9.66, 2.11, 6.67], [0.22, 0.02, 0.7], [5.92, 5.85, 8.4], [2.86, 0.52, 2.44], [10.02, 5.1, 10.89], [10.92, 7.6, 8.75], [6.19, 0.44, 3.34], [7.69, 2.47, 3.95], [5.19, 7.98, 6.67], [1.03, 2.81, 1.92], [4.11, 9.3, 4.62], [7.92, 8.25, 7.64], [10.01, 4.01, 4.34], [7.88, 10.67, 0.89], [9.9, 9.8, 6.44], [3.17, 3.75, 10.91], [5.46, 10.46, 8.91], [0.67, 5.97, 5.88], [2.71, 7.42, 7.81], [2.59, 8.57, 1.58], [5.43, 1.3, 0.64], [7.91, 6.56, 10.28], [1.36, 4.41, 8.03], [4.46, 6.48, 0.48], [0.4, 2.46, 9.61], [2.53, 9.89, 10.1], [3.78, 5.0, 5.99], [4.19, 1.42, 5.44], [9.84, 0.46, 3.74], [7.74, 5.93, 5.37]]}}, "density": {"method": "The volume that VASP's r²SCAN+rVV10 gave after the learned potential's quench.", "known_error": "It was 4% from the measured density (root mean square) in 45 oxide glasses and dense films.", "g_per_cm3": 6.04}, "thermal_conductivity": {"method": "Calculated by the harmonic theory of Allen and Feldman, in r²SCAN+rVV10 without spin, by our plane-wave PAW DFT code. That relaxed the cell's atoms again at its volume, to 0.003 eV/Å, and found its force constants by perturbation theory, at 500 eV and Γ. They were interpolated to 4×4×4 wavevectors, with the long-ranged forces of the Born charges. A mode's diffusivity sums its couplings to the others by the heat flux, and we gave that sum's delta function a Gaussian's standard deviation of 0.89 meV, which is four spacings of the lower half of the modes. The modes have Bose–Einstein statistics, and the structure is frozen at every temperature. Anharmonicity, the long free paths of sound waves, any electrons' heat and a film's interfaces are left out.", "known_error": "It usually reads low, and it failed its check on films. For about 55 bulk oxide glasses at room temperature, it gave a median 0.8 of the measured value, and 0.65 to 1.1 for eight in ten. About a quarter of those were measured as diffusivities, which we multiplied by our own heat capacities. For 19 oxide and nitride films the median was 0.8 too, but that range was 0.5 to 1.6, and it predicted the changes between one laboratory's films no better than assuming none. In–Zn and In–Ga–Zn oxides read 0.45 to 0.75, and no oxide of Hf or Zr could be checked. Other temperatures are nearly unchecked, and the cold values can be much lower still, as Si₃N₄'s was at 100 K.", "at_300_k_w_per_m_k": 0.753, "along_x_y_and_z_at_300_k_w_per_m_k": [0.779, 0.716, 0.765], "by_temperature_w_per_m_k": {"100 K": 0.445, "150 K": 0.574, "200 K": 0.659, "250 K": 0.715, "300 K": 0.753, "400 K": 0.798, "500 K": 0.822, "600 K": 0.836}}, "dielectric_response": {"method": "Perturbation theory in r²SCAN+rVV10 by our DFT code, on a shifted 2×2×2 mesh, with the ions' part from the harmonic modes at Γ. One soft mode can dominate that part in a cell.", "known_error": "These weren't themselves checked against measurements. In 356 oxide cells both constants were a median 2% above those of a method in VASP, whose static constant erred by about 25% against measured oxides. That one was 1.6 to 1.8 times too high for five of nine films with much La or Zr, and only 0.4 to 0.6 of the four highest measured constants, those of Nb₂O₅, SrTa₂O₆, LaLuO₃ and a bismuth borate.", "electronic_dielectric_constant": 4.46, "static_dielectric_constant": 15.1, "mean_born_charges_e": {"In": 3.14, "O": -2.1, "Zn": 2.11}}, "run_times": ["r²SCAN+rVV10 relaxation, perturbation theory with a field and Allen–Feldman sums in our DFT code (102 atoms): 685 s on 16 vCPUs (AMD EPYC)."]}